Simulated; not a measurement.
{"material": "amorphous Si₅₇N₄₃ at 2.510 g/cm³", "nominal_atomic_percent": {"N": 43.0, "Si": 57.0}, "how_its_cells_were_made": "Learned potentials (NEPs) cooled 6 melts of about 100 atoms (starting temperature 3600 to 4000 K) at 6.3 to 6.9 K/ps, at the stated density. Of several coolings of each, the amorphous one of lowest energy was annealed by the learned potential PET-MAD. The amorphous ones were 6 from NEP89. VASP, in r²SCAN+rVV10 without spin, then relaxed each glass's atoms at 0 K. Springs hindered gas molecules from forming while it was hot. The density is an input. So fast a quench leaves far more dangling bonds than a real film has, and the composition may really crystallise or unmix.", "cell": "Number 5 of 6. One cell's values scatter about the glass's.", "atoms_in_the_cell": {"N": 42, "Si": 56}, "structure": {"method": "A learned potential's quench, last relaxed in r²SCAN+rVV10 by our DFT code.", "cubic_cell_side_angstrom": 11.265, "positions_angstrom": {"N": [[9.19, 5.1, 9.12], [2.53, 1.36, 3.5], [1.84, 9.89, 3.44], [10.75, 9.57, 9.47], [2.18, 2.11, 0.9], [9.28, 2.96, 6.92], [9.52, 6.99, 4.93], [4.94, 2.47, 2.26], [9.16, 3.48, 2.7], [7.64, 2.78, 9.21], [10.4, 4.47, 4.97], [0.34, 7.24, 0.0], [9.19, 0.64, 10.17], [0.67, 4.46, 0.2], [10.56, 2.2, 0.75], [3.94, 0.0, 1.58], [3.08, 4.3, 7.12], [4.76, 2.51, 8.68], [6.46, 4.65, 7.43], [10.68, 5.96, 2.46], [3.28, 3.77, 4.32], [0.81, 0.63, 10.09], [4.45, 10.6, 4.14], [3.75, 6.33, 5.44], [6.41, 0.33, 9.86], [2.57, 11.23, 5.96], [7.59, 2.09, 0.73], [2.18, 3.05, 9.54], [2.9, 7.02, 7.87], [0.72, 5.21, 8.53], [0.25, 0.15, 7.31], [0.72, 3.46, 2.93], [1.09, 6.08, 5.9], [4.26, 8.98, 6.43], [6.49, 11.21, 2.35], [2.23, 9.77, 8.45], [0.86, 2.35, 5.58], [4.69, 11.2, 7.82], [3.53, 0.58, 10.29], [10.63, 2.9, 9.38], [6.68, 1.76, 6.78], [2.98, 7.72, 10.57]], "Si": [[2.2, 1.61, 10.5], [3.39, 10.5, 0.16], [11.26, 7.88, 9.64], [5.0, 10.36, 2.54], [5.03, 7.95, 2.07], [10.56, 3.02, 5.8], [1.84, 2.8, 4.11], [7.14, 10.18, 8.85], [3.37, 10.27, 7.2], [6.43, 4.57, 5.54], [9.02, 3.12, 1.0], [4.53, 8.45, 10.93], [1.52, 9.56, 1.74], [8.89, 5.25, 10.92], [6.42, 6.45, 7.52], [7.47, 7.11, 0.19], [7.83, 2.65, 5.8], [10.54, 4.41, 3.26], [0.73, 3.98, 9.73], [3.42, 1.56, 2.02], [9.17, 3.41, 8.63], [0.71, 10.67, 8.82], [5.4, 9.73, 5.3], [6.63, 8.28, 3.88], [6.6, 1.67, 2.15], [1.03, 8.81, 4.61], [4.62, 4.07, 3.07], [7.73, 6.75, 5.3], [1.96, 5.63, 7.38], [7.64, 1.45, 10.35], [1.97, 7.48, 0.7], [1.58, 1.18, 6.73], [4.25, 7.29, 6.79], [8.58, 2.04, 3.61], [2.23, 6.82, 4.69], [10.89, 5.83, 0.68], [10.63, 10.16, 6.19], [3.09, 2.86, 8.08], [2.21, 8.08, 9.03], [6.4, 7.94, 9.5], [2.82, 11.09, 4.26], [4.85, 0.83, 9.25], [3.18, 6.3, 2.42], [9.7, 11.08, 3.86], [10.5, 7.48, 3.48], [10.61, 5.98, 5.9], [9.17, 10.18, 9.98], [10.41, 6.07, 8.34], [6.31, 3.02, 8.08], [10.43, 9.49, 2.12], [8.62, 9.1, 0.76], [6.24, 0.02, 6.93], [10.62, 1.51, 10.42], [7.78, 10.09, 2.78], [0.76, 3.04, 1.26], [4.0, 4.61, 5.63]]}}, "density": {"method": "It's an input.", "g_per_cm3": 2.51}, "pressure": {"method": "The static pressure at that density, in r²SCAN+rVV10 by our DFT code.", "known_error": "It was within 1.5 GPa of VASP's in 19 films. It depends on the quench, and isn't a prediction of a deposited film's stress.", "gpa": -5.3}, "thermal_conductivity": {"method": "Calculated by the harmonic theory of Allen and Feldman, in r²SCAN+rVV10 without spin, by our plane-wave PAW DFT code. That relaxed the cell's atoms again at its volume, to 0.003 eV/Å, and found its force constants by perturbation theory, at 500 eV and the k-point (¼, ¼, ¼). They were interpolated to 4×4×4 wavevectors. The long-ranged forces of the Born charges are left out in this cell, where the filled and empty levels at that k-point, which may be a defect's, lie within 0.5 eV, and the levels there are smeared by 0.05 eV. A mode's diffusivity sums its couplings to the others by the heat flux, and we gave that sum's delta function a Gaussian's standard deviation of 1.5 meV, which is four spacings of the lower half of the modes. The modes have Bose–Einstein statistics, and the structure is frozen at every temperature. Anharmonicity, the long free paths of sound waves, any electrons' heat and a film's interfaces are left out.", "known_error": "It failed its check, and can read far too low. For 17 films of silicon nitride, silicon and carbon at room temperature, it gave a median 0.7 of the measured value, and 0.4 to 1.0 for eight in ten. It told them apart no better than one constant does. Hydrogenated silicon came out at a third of the measured value, and a bulk diamond-like carbon at under a tenth. Three carbon films read 0.8 to 1.5 at room temperature, and 0.4 to 0.9 at 100 K.", "cautions": ["Some of these results are doubtful; see the notes after them."], "at_300_k_w_per_m_k": 0.96, "along_x_y_and_z_at_300_k_w_per_m_k": [0.954, 0.929, 0.997], "by_temperature_w_per_m_k": {"100 K": 0.437, "150 K": 0.651, "200 K": 0.796, "250 K": 0.893, "300 K": 0.96, "400 K": 1.04, "500 K": 1.09, "600 K": 1.12}, "notes_on_the_results": {"cautions": ["In this cell, halving or doubling the Gaussian changes the value at 100 K by 15%."]}}, "run_times": ["r²SCAN+rVV10 relaxation, perturbation theory and Allen–Feldman sums in our DFT code (98 atoms): 567 s on 16 vCPUs (AMD EPYC)."]}